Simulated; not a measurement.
{"formula": "Ni2FeS4", "space_group": "Fd-3m", "property": "magnetic moments under pressure", "method": {"name": "r²SCAN, from cells of slightly less and more volume with the shape and atoms relaxed, at 0 K", "program": "dft", "known_error": "In our tests of r²SCAN on three strongly magnetic metals, the net moment's fall with pressure was within 12% of the measured one in two of them, but three times too small in YFe₂, and in 29 crystals whose d ln m/d ln V was 1 or more, another meta-GGA found no magnetic order in half, and typically differed by a factor of two in the rest."}, "notes": ["The remaining notes are on the crystal's structure and ground state.", "Without a U, r²SCAN can turn an insulating sulfide or selenide with moments into a metal, as r²SCAN did GaV₄S₈ in our tests, though most such metals had no gap in HSE06 either.", "r²SCAN can give a metal moments that are too large, or that the real one lacks, and can choose the wrong order."], "structure": {"origin_choice": 2, "cell": {"a": 9.639}, "sites": [["Ni", "16c", 0, 0, 0], ["Fe", "8b", 0.375, 0.375, 0.375], ["S", "32e", 0.2408, 0.2408, 0.2408]], "relaxed_in": "r²SCAN", "starting_structure": "a calculated one from the Alexandria database"}, "values": {"log_moment_slope_with_log_volume": 1.1, "hydrostatic_bulk_modulus_GPa": 88.1}, "ground_state": {"method": "r²SCAN", "program": "dft", "energy_above_hull_meV_per_atom": 0, "magnetic_order": "ferrimagnetic"}, "notes_on_the_results": {"notes": ["With 2% less and more volume (steps of 0.02 in ln V), and the shape and atoms relaxed, in the same magnetic order, the pressure changes by +1.81 and −1.71 GPa, which is a bulk modulus of 88.1 GPa.", "The integral of the spin density's size, which is 0.82 μB per atom, changes by −2.27% when squeezed and by +2.14% when stretched, so d ln m/d ln V is 1.10. The net moment changes by −0.057 and +0.047 μB per formula unit."]}, "run_times": {"this_property": ["r²SCAN relaxation in a fixed cell, 3 runs (14 atoms, 432 k-points, spin-polarised, 3 steps): 10 to 13 s each on 16 vCPUs (AMD EPYC), summing to 33 s."]}}